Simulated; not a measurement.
{"reaction": "[Ni(H₂O)₆]²⁺ + NCS⁻ ⇌ [Ni(NCS)(H₂O)₅]⁺ + H₂O", "what": "Binding of NCS⁻, to give Ni(II) with 1 × thiocyanate, at a net charge of +1", "ligand": {"name": "thiocyanate", "as_a_neutral_molecule": "HNCS", "SMILES_without_its_movable_protons,_and_with_its_donors_numbered": "[S-:1]C#[N:2]"}, "about": "An equilibrium in water at 25 °C and infinite dilution, of the sort that decides what wet etches, cleans and polishes dissolve and keep in solution. A complex here has one central atom, and is given in its lowest form found, with whatever number of bound waters that has. Ions and ligands are crossed to fill series, so many of these species would really precipitate, polymerise or react further, or form too slowly to be seen, and none of that is considered.", "series": ["Binding of NCS⁻, to give M(II) with 1 × thiocyanate, at a net charge of +1", "Binding of L, with a charge of −1, to give Ni(II) with 1 × L, at a net charge of +1", "Binding of NCS⁻, to give Ni(II) with n × thiocyanate, at a net charge of +2 − n"], "method": {"solvent": "There are two models of the water, both inside a continuum. The fuller one gives each solute 12 explicit outer waters, beyond any that are bound to its centre. The other has no outer waters. The continuum has no hydrogen bonds, and hydrates small or highly charged ions too weakly, so without outer waters a reaction that neutralises charge is often too favourable by many powers of ten.", "structures": "The learned potential OrbMol-v2, with a cheap continuum and corrections from DFT, searched the number of bound waters, the donors, the protons' places, the shape and the conformation. The lowest forms were then relaxed in B3LYP-D4 by PySCF, in C-PCM water with SMD's radii, with def2-SVP on H to F, def2-TZVP on heavier atoms (less the main groups' f functions), and diffuse functions on N, chalcogens and halogens. They were ranked by their free energy in ωB97M-V, the main method, less 8 kJ/mol for each bound water, which is our estimate of its gain from outer waters. The lowest was given outer waters, as were any close second and any likely form with one or two more bound waters, which may last only among outer ones. The lowest of those was then taken, by that method and the potential's vibrations, or by DFT's own where those were in doubt. It's used in every method. The model with no outer waters uses the form from which that cluster was begun, which needn't be its own lowest. Except under its clusters, a species is described below as it is with no outer waters.", "outer_waters": "The learned potential searched about 250 arrangements of the outer waters on that form, and B3LYP-D4 relaxed the whole of the likeliest cluster in which the solute keeps its protons and ligands. Its vibrations are from one-sided differences of DFT's forces, less the potential's estimate of their anharmonic error. A solute X has the chemical potential of X(H₂O)₁₂, less that of (H₂O)₁₂ at a twelfth of the liquid's concentration. One minimum so stands for the liquid's many arrangements. Bound waters may come off as it relaxes, which leaves more than 12 outer ones, and those further ones are subtracted at water's own chemical potential. The solute's conformation isn't searched again among the waters, so it may keep an inner hydrogen bond that they would really open. A free ligand, or an ion with only water's ligands, usually has the mean of two or three independent searches. Any CCSD(T) value with outer waters is ωB97M-V's, plus what CCSD(T) changes in the reaction without them, in which each proton is for this counted as H₃O⁺ less H₂O. There is none if a species has another form among the waters.", "free_energies": "All methods share the terms for nuclear motion: a rigid rotor with B3LYP-D4's unscaled harmonic vibrations, from differences of its forces, with Grimme's free-rotor entropy for modes under about 100 cm⁻¹. Small imaginary wavenumbers, which waters' nearly free turns often give, count as real. The terms include the spin's multiplicity and the symmetry number, which for a complex and its clusters is that of its donors on the nearest ideal polyhedron, halved if it's chiral and its ligand isn't. A linear complex has the whole molecule's, if that is larger. Other forms, conformers and orbital degeneracy aren't counted. Solutes are at 1 mol/L, and water is the pure liquid.", "energies": "Final energies are single points by PySCF, in the def2-TZVPD basis with density fitting, in SMD's continuum of water at 25 °C, with SMD18's radii for Br and I and at least 2 Å for each metal. Elements past Kr have def2's scalar-relativistic core potentials, and there is no other relativity, no spin–orbit coupling and no counterpoise correction. The second continuum is C-PCM, with 1.2 times the van der Waals radii (1.32 Å for H, and at least 2.4 Å for metals) and no surface tensions. The values in a vacuum are on the same structures. There most ions with two or more negative charges don't bind their last electrons, which only the basis holds in. Open shells are unrestricted. Several fillings of the centre's open shell were tried where its levels lie close. ", "water": "With outer waters, a water molecule's chemical potential is the step from (H₂O)₁₂ to (H₂O)₁₃, by the means of about 16 searches of each. Without them, it's that of one molecule in the continuum, at 55.34 mol/L.", "properties": "Charges, spins and Wiberg's bond orders are of ωB97M-V's orbitals in SMD, in intrinsic atomic orbitals that are built on the free atoms' Hartree–Fock orbitals. The frontier levels are that calculation's too, where the lowest empty one is often a diffuse state, and the dipole is about the centre of mass.", "tests": "Of 464 species that were searched again with twice the starts, 13 came out over 14 kJ/mol lower with outer waters, which is 2.5 powers of ten in a constant, and 13 as much higher. The largest fall was 25 kJ/mol. Of 925 searches of outer waters on ions that had several, 1 ended over 25 kJ/mol above their middle one, or the lower of two. Such a stray is left out, but wouldn't be noticed in a complex with a ligand, which nearly always has only one. In 189 reactions with no outer waters, ωB97M-V/def2-QZVPPD was 2.9 kJ/mol from the main method on average (4.2% of their free energies' mean size). In 189 reactions with no outer waters, ωB97M-V by Psi4 was 0.9 kJ/mol from the main method on average (1.3% of their free energies' mean size).", "runs": "The runs below include those on rival forms, whose warnings needn't apply to the forms that are used."}, "results": [{"model": "with 12 outer waters", "equation": "[Ni(H₂O)₆]²⁺ + NCS⁻ ⇌ [Ni(NCS)(H₂O)₅]⁺ + H₂O", "known_error": "Against 553 binding constants that were measured, or follow from measured constants, ωB97M-V's values with 12 outer waters were 2.5 powers of ten off on average (50% of their mean size), with a mean error of +1.8. The other methods' average misses were: PBE0-D3(BJ) 3.3, r²SCAN-D4 2.9, CCSD(T) 2.5 (on 131). Between like-charged cases that differ only in the ion or the ligand, the 2741 changes were off by 67% of their measured mean size, and 92% of the 1754 of a power of ten or more had the right sign. Within one oxidation state, the 2708 changes were off by 67% of their measured mean size, and 92% of the 1736 of a power of ten or more had the right sign. The check of ωB97M-V, whose marks were 2 powers of ten, 50% and 85%, was missed. For the 270 with a ligand that we class, like this one, as binding by one donor, the mean error was +0.3, with a standard deviation of 1.9. For the 137 with this case's charges, the mean error was +1.3, with a standard deviation of 2.0. For the 43 with this ion, the mean error was +3.4, with a standard deviation of 2.5. For the 5 with this ligand, the mean error was +1.3, with a standard deviation of 2.1.", "scatter": "Independent searches of one solute's outer waters scatter by about 6 kJ/mol, which here is a standard deviation of about 1.3 in the value.", "log₁₀ K of binding": {"ωB97M-V": 4.0, "PBE0-D3(BJ)": 4.7, "r²SCAN-D4": 4.5}, "agreement": "The 3 methods agree in sign, and span 0.7, or 18% of ωB97M-V's value. They share the structures and the model of the water, whose errors aren't in that spread."}, {"model": "with no outer waters", "equation": "[Ni(H₂O)₆]²⁺ + NCS⁻ ⇌ [Ni(NCS)(H₂O)₅]⁺ + H₂O", "known_error": "Against 553 binding constants that were measured, or follow from measured constants, ωB97M-V's values with no outer waters were 9.3 powers of ten off on average (185% of their mean size), with a mean error of +9.3. The other methods' average misses were: PBE0-D3(BJ) 10.0, r²SCAN-D4 10.1, LC-ωPBE-D3(BJ) 10.4, CCSD(T) 9.1 (on 188). Between like-charged cases that differ only in the ion or the ligand, the 2741 changes were off by 121% of their measured mean size, and 93% of the 1754 of a power of ten or more had the right sign. Within one oxidation state, the 2708 changes were off by 120% of their measured mean size, and 93% of the 1736 of a power of ten or more had the right sign. The check of ωB97M-V, whose marks were 2 powers of ten, 50% and 85%, was missed. For the 270 with a ligand that we class, like this one, as binding by one donor, the mean error was +6.9, with a standard deviation of 5.1. For the 137 with this case's charges, the mean error was +7.7, with a standard deviation of 4.2. For the 43 with this ion, the mean error was +9.3, with a standard deviation of 5.4. For the 5 with this ligand, the mean error was +5.2, with a standard deviation of 1.6.", "log₁₀ K of binding": {"ωB97M-V": 6.8, "PBE0-D3(BJ)": 7.9, "r²SCAN-D4": 8.0, "LC-ωPBE-D3(BJ)": 8.0}, "agreement": "The 4 methods agree in sign, and span 1.2, or 18% of ωB97M-V's value. They share the structures and the model of the water, whose errors aren't in that spread.", "in_another_continuum": {"ωB97M-V in C-PCM": 7.8}}], "free_energy's_parts_kJ_per_mol": {"ωB97M-V energy in a vacuum": -769.9, "ωB97M-V SMD solvation": 731.1, "B3LYP-D4 nuclear motion, with spin and symmetry": -0.3, "total with no outer waters": -39.1, "ωB97M-V change to the model with outer waters": 16.2, "total with 12 outer waters": -22.9}, "species": [{"species": "[Ni(H₂O)₆]²⁺", "spin": "triplet", "spins_tried": ["triplet"], "ωB97M-V_⟨S²⟩": 2.003, "coordination_number": 6, "shape": "octahedral", "bonds_to_the_centre": [{"donor": "H₂O", "B3LYP-D4_lengths_Å": [2.083, 2.084, 2.085, 2.086, 2.086, 2.088], "ωB97M-V_bond_orders": [0.17, 0.17, 0.17, 0.17, 0.17, 0.16]}], "ωB97M-V_charges_e": {"Ni": 1.42, "H₂O, on average": 0.1}, "ωB97M-V_spin_on_the_centre": 1.78, "most_positive_proton": {"on": "O", "ωB97M-V_charge_e": 0.436, "B3LYP-D4_bond_length_Å": 0.972}, "ωB97M-V_levels_eV": {"highest filled": -11.33, "lowest empty": 0.349}, "ωB97M-V_dipole_D": 3.65, "ωB97M-V_SMD_solvation_energy_kJ_per_mol": -916.6, "B3LYP-D4_zero_point_energy_kJ_per_mol": 390.5, "B3LYP-D4_symmetric_stretch_of_the_bonds_to_the_centre_cm⁻¹": 361, "symmetry_number": 24, "searched": {"relaxations by the learned potential": 264, "constitutions ranked by DFT": 7, "forms that DFT began to relax": 5}, "its_clusters_with_outer_waters": [{"hydrogen_bonds_given_to_the_outer_waters": 12, "hydrogen_bonds_taken_from_them": 6, "ωB97M-V_charge_on_them_e": 0.51, "B3LYP-D4_bonds_to_the_centre_Å": {"H₂O": [2.1, 2.103, 2.104, 2.112, 2.113, 2.114]}, "ωB97M-V_chemical_potential_less_that_with_no_outer_waters_kJ_per_mol": -19.2}, {"hydrogen_bonds_given_to_the_outer_waters": 12, "hydrogen_bonds_taken_from_them": 5, "ωB97M-V_charge_on_them_e": 0.55, "B3LYP-D4_bonds_to_the_centre_Å": {"H₂O": [2.098, 2.099, 2.101, 2.102, 2.119, 2.124]}, "ωB97M-V_chemical_potential_less_that_with_no_outer_waters_kJ_per_mol": -19.9}, {"hydrogen_bonds_given_to_the_outer_waters": 12, "hydrogen_bonds_taken_from_them": 5, "ωB97M-V_charge_on_them_e": 0.56, "B3LYP-D4_bonds_to_the_centre_Å": {"H₂O": [2.079, 2.094, 2.108, 2.108, 2.121, 2.14]}, "ωB97M-V_chemical_potential_less_that_with_no_outer_waters_kJ_per_mol": -19.3}]}, {"species": "NCS⁻", "spin": "singlet", "ωB97M-V_most_negative_donor's_charge_e": -0.61, "ωB97M-V_levels_eV": {"highest filled": -8.146, "lowest empty": 1.09}, "ωB97M-V_dipole_D": 2.58, "ωB97M-V_SMD_solvation_energy_kJ_per_mol": -224.2, "B3LYP-D4_zero_point_energy_kJ_per_mol": 22.8, "symmetry_number": 1, "searched": {"relaxations by the learned potential": 88, "constitutions ranked by DFT": 1, "forms that DFT began to relax": 1}, "its_clusters_with_outer_waters": [{"hydrogen_bonds_given_to_the_outer_waters": 0, "hydrogen_bonds_taken_from_them": 6, "ωB97M-V_charge_on_them_e": -0.23, "ωB97M-V_chemical_potential_less_that_with_no_outer_waters_kJ_per_mol": -6.0}, {"hydrogen_bonds_given_to_the_outer_waters": 0, "hydrogen_bonds_taken_from_them": 4, "ωB97M-V_charge_on_them_e": -0.2, "ωB97M-V_chemical_potential_less_that_with_no_outer_waters_kJ_per_mol": -6.0}, {"hydrogen_bonds_given_to_the_outer_waters": 0, "hydrogen_bonds_taken_from_them": 4, "ωB97M-V_charge_on_them_e": -0.2, "ωB97M-V_chemical_potential_less_that_with_no_outer_waters_kJ_per_mol": -1.1}]}, {"species": "[Ni(NCS)(H₂O)₅]⁺", "spin": "triplet", "spins_tried": ["triplet"], "ωB97M-V_⟨S²⟩": 2.003, "coordination_number": 6, "shape": "octahedral", "opposite_each_other": ["H₂O and H₂O", "H₂O and H₂O", "H₂O and N of NCS"], "bonds_to_the_centre": [{"donor": "N of NCS", "B3LYP-D4_lengths_Å": [1.991], "ωB97M-V_bond_orders": [0.26]}, {"donor": "H₂O", "B3LYP-D4_lengths_Å": [2.099, 2.105, 2.108, 2.112, 2.113], "ωB97M-V_bond_orders": [0.15, 0.15, 0.15, 0.15, 0.15]}], "ωB97M-V_charges_e": {"Ni": 1.4, "NCS": -0.85, "H₂O, on average": 0.09}, "ωB97M-V_spin_on_the_centre": 1.78, "most_positive_proton": {"on": "O", "ωB97M-V_charge_e": 0.435, "B3LYP-D4_bond_length_Å": 0.971}, "ωB97M-V_levels_eV": {"highest filled": -8.625, "lowest empty": 0.402}, "ωB97M-V_dipole_D": 16.61, "ωB97M-V_SMD_solvation_energy_kJ_per_mol": -378.8, "B3LYP-D4_zero_point_energy_kJ_per_mol": 349.6, "symmetry_number": 4, "searched": {"relaxations by the learned potential": 176, "constitutions ranked by DFT": 18, "forms that DFT began to relax": 8}, "B3LYP-D4_harmonic_wavenumbers_cm⁻¹": "67i 21i 32 34 59 75 108 114 118 124 139 147 152 154 182 183 225 261 306 324 329 347 441 450 457 463 484 485 492 560 578 586 597 599 837 1574 1577 1581 1585 1586 2160 3746 3747 3748 3750 3752 3820 3821 3821 3824 3825", "B3LYP-D4_atoms_Å": "Ni 0.000 0.000 0.000; S 2.184 1.978 -3.789; C 1.441 1.310 -2.503; N 0.902 0.826 -1.572; O -1.922 0.713 -0.508; O -0.389 -1.776 -1.067; O 0.258 1.726 1.178; O -0.895 -0.855 1.695; O 1.788 -0.871 0.712; H -1.296 -2.109 -0.962; H 2.518 -0.765 0.080; H 1.022 2.267 0.921; H -2.025 1.655 -0.291; H -1.865 -0.878 1.646; H 0.379 1.540 2.124; H 2.108 -0.464 1.535; H -0.268 -1.665 -2.024; H -2.109 0.652 -1.459; H -0.625 -1.772 1.866", "its_clusters_with_outer_waters": [{"hydrogen_bonds_given_to_the_outer_waters": 10, "hydrogen_bonds_taken_from_them": 7, "ωB97M-V_charge_on_them_e": 0.39, "B3LYP-D4_bonds_to_the_centre_Å": {"N of NCS": [2.064], "H₂O": [2.074, 2.101, 2.125, 2.132, 2.134]}, "ωB97M-V_chemical_potential_less_that_with_no_outer_waters_kJ_per_mol": -16.7}], "the_first_cluster's_B3LYP-D4_atoms_Å": "Ni 0.000 0.000 0.000; S 2.591 3.000 -2.352; C 1.343 2.087 -1.838; N 0.464 1.403 -1.440; O -2.069 0.513 0.034; O -0.489 -1.378 -1.470; O 0.413 1.462 1.487; O -0.360 -1.418 1.554; O 1.977 -0.710 0.042; H -0.891 -2.227 -1.162; H 2.524 -0.509 -0.762; H 1.230 1.980 1.283; H -2.206 1.319 0.595; H -1.313 -1.663 1.586; H 0.603 1.021 2.348; H 2.500 -0.376 0.812; H 0.257 -1.613 -2.078; H -2.312 0.786 -0.886; H 0.138 -2.242 1.328; O 1.543 -1.877 -3.201; H 2.314 -1.351 -2.884; H 1.850 -2.796 -3.212; O -2.241 1.300 -2.569; H -2.637 2.172 -2.724; H -1.284 1.474 -2.462; O -2.006 2.746 1.576; H -1.074 2.449 1.697; H -2.409 2.696 2.456; O -3.032 -1.788 1.110; H -2.926 -0.898 0.695; H -3.800 -1.738 1.698; O 5.103 -1.795 1.374; H 4.509 -1.078 1.692; H 4.538 -2.582 1.329; O 3.401 0.228 2.191; H 2.672 0.107 2.835; H 3.338 1.158 1.884; O 1.013 -0.194 3.579; H 0.650 -0.172 4.477; H 0.446 -0.808 3.056; O 1.454 -3.306 0.750; H 1.166 -3.844 -0.003; H 1.801 -2.474 0.351; O -1.852 -3.600 -0.614; H -1.318 -4.206 -0.079; H -2.382 -3.089 0.038; O 2.822 2.723 1.053; H 2.979 3.576 1.487; H 2.979 2.884 0.102; O 3.519 -0.288 -2.132; H 4.432 -0.556 -1.844; H 3.560 0.660 -2.354; O 5.903 -1.064 -1.144; H 6.298 -1.837 -1.576; H 5.647 -1.373 -0.237"}], "run_times": ["a search by a learned potential (OrbMol-v2, with a cheap continuum), with single points by B3LYP-D4 in C-PCM water in PySCF, 3 runs (3 to 19 atoms): 18 to 114 s each on 8 vCPUs (AMD EPYC, Intel Xeon).", "relaxation of the likeliest forms by B3LYP-D4 in C-PCM water, in PySCF, 2 runs (19 atoms): 481 to 804 s each on 8 vCPUs (AMD EPYC, Intel Xeon).", "a search by a learned potential (OrbMol-v2, with a cheap continuum), with single points and forces by B3LYP-D4 in C-PCM water in PySCF, 2 runs (19 atoms): 189 to 499 s each on 8 vCPUs (AMD EPYC).", "relaxation of the likeliest forms by B3LYP-D4 in C-PCM water, in PySCF, 2 runs (3 atoms): 17 to 25 s each on 4 vCPUs (AMD EPYC).", "vibrations by B3LYP-D4 in C-PCM water, in PySCF, 2 runs (3 atoms): 5 to 11 s each on 4 vCPUs (AMD EPYC).", "def2-TZVPD single points in PySCF, in four functionals in SMD water, and in ωB97M-V also in C-PCM and a vacuum, 9 runs (3 to 19 atoms): 11 to 690 s each on 4 vCPUs (AMD EPYC, Intel Xeon).", "vibrations by B3LYP-D4 in C-PCM water, in PySCF, 2 runs (19 atoms): 258 to 476 s each on 16 vCPUs (AMD EPYC, Intel Xeon).", "a search of outer waters by a learned potential (OrbMol-v2, with a cheap continuum), 7 runs (39 to 55 atoms): 402 to 1,250 s each on 32 vCPUs (AMD EPYC, Intel Xeon).", "relaxation with outer waters by B3LYP-D4 in C-PCM water, in PySCF, 7 runs (39 to 55 atoms): 302 to 1,560 s each on 16 vCPUs (AMD EPYC, Intel Xeon).", "vibrations with outer waters by B3LYP-D4 in C-PCM water, in PySCF, 16 runs (39 to 55 atoms): 837 to 2,623 s each on 32 vCPUs (AMD EPYC, Intel Xeon).", "def2-TZVPD single points in PySCF, in three functionals in SMD water, 3 runs (55 atoms): 1,381 to 1,486 s each on 16 vCPUs (AMD EPYC, Intel Xeon).", "def2-TZVPD single points in PySCF, in three functionals in SMD water, 3 runs (39 atoms): 801 to 912 s each on 8 vCPUs (AMD EPYC).", "def2-TZVPD single points in PySCF, in three functionals in SMD water (55 atoms): 841 s on 32 vCPUs (AMD EPYC)."]}